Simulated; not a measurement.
{"formula": "TiW2Rh9", "space_group": "P4/mmm", "property": "relaxed structure and formation energy", "method": {"name": "r²SCAN", "program": "dft", "known_error": "On alloys and other crystals with few anions or none in our tests, it missed measured formation enthalpies by 0.05 eV per atom and volumes by 1.5% on average. Its competing phases and elements may have used any of our builds. Put on one zero, their energies agreed within 0.13 meV per atom in nine of ten, but about one magnetic run in fifty ended in another state."}, "notes": ["A learned potential took the relaxation's first steps, and DFT finished it. No distortion of lower symmetry was looked for, except any that an order of spins or orbitals brings, so the crystal may be unstable against one.", "The values with spin–orbit coupling rest on a further run, with no atom moved. All the others leave it out.", "The hull is built from a list of measured and predicted phases of these elements, in the same method. Most of those were relaxed by a learned potential and then loosely by DFT, which in a few left the potential's cell as it was.", "In our tests the cohesive energies of 22 transition metals missed by 0.4 eV per atom on average, and a compound carries its elements' errors in proportion.", "The states at the Fermi level are averaged over about 0.1 eV.", "A label such as Rh1 counts that element's sites, in the structure's order.", "The formation energy is relative to ω-Ti (lower in r²SCAN than its usual form), bcc W and fcc Rh.", "Our list of phases has no other structure of this formula, so none was compared."], "structure": {"cell": {"a": 3.829, "c": 11.494}, "sites": [["Ti", "1a", 0, 0, 0], ["W", "2g", 0, 0, 0.3295], ["Rh", "1c", 0.5, 0.5, 0], ["Rh", "2e", 0, 0.5, 0.5], ["Rh", "2h", 0.5, 0.5, 0.3349], ["Rh", "4i", 0, 0.5, 0.1702]], "relaxed_in": "r²SCAN", "before_relaxation": {"source": "a calculated one from the Alexandria database", "space_group": "P4/mmm", "cell": {"a": 3.865, "c": 11.595}, "sites": [["Ti", "1a", 0, 0, 0], ["W", "2g", 0, 0, 0.3293], ["Rh", "1c", 0.5, 0.5, 0], ["Rh", "2e", 0, 0.5, 0.5], ["Rh", "2h", 0.5, 0.5, 0.335], ["Rh", "4i", 0, 0.5, 0.1697]]}}, "values": {"formation_energy_eV_per_atom": -0.412, "energy_above_hull_meV_per_atom": 5, "cohesive_energy_eV_per_atom": 6.21, "band_gap_eV": 0.0, "states_at_fermi_level_per_eV_per_atom": 0.49, "unenhanced_sommerfeld_coefficient_mJ_per_K2_per_mol_of_atoms": 1.15, "density_g_per_cm3": 13.22, "volume_Å3_per_atom": 14.05, "magnetic_order": "none", "formation_energy_with_spin_orbit_eV_per_atom": -0.406, "band_gap_with_spin_orbit_eV": 0.0, "states_at_fermi_level_with_spin_orbit_per_eV_per_atom": 0.49, "dimensions_of_bonding": 3, "is_polar": false, "nearest_neighbours_Å": {"W–Rh": 2.65, "Rh–Rh": 2.69, "Ti–Rh": 2.71}, "neighbours": {"Ti": "12 Rh (4 at 2.71 and 8 at 2.74 Å) [cuboctahedron]", "W": "12 Rh (4 at 2.65, 4 at 2.71 and 4 at 2.74 Å) [cuboctahedron]", "Rh1": "4 Ti at 2.71 Å and 8 Rh at 2.74 Å [cuboctahedron]", "Rh2": "8 Rh (4 at 2.70 and 4 at 2.71 Å) and 4 W at 2.74 Å [cuboctahedron]", "Rh3": "8 Rh (4 at 2.69 and 4 at 2.70 Å) and 4 W at 2.71 Å [cuboctahedron]", "Rh4": "2 W at 2.65 Å, 8 Rh (2 at 2.69, 4 at 2.71 and 2 at 2.74 Å) and 2 Ti at 2.74 Å [cuboctahedron]"}, "shortest_distances_of_other_pairs_Å": {"Ti–W": 3.79, "Ti–Ti": 3.83, "W–W": 3.83}, "lowest_mixture_of_other_formulas": [{"formula": "WRh3", "space_group": "P6_3/mmc", "share_of_atoms": 0.5, "formation_energy_eV_per_atom": -0.28, "structure_is_from": "the Materials Project"}, {"formula": "Ti2WRh9", "space_group": "P4/mmm", "share_of_atoms": 0.5, "formation_energy_eV_per_atom": -0.555, "structure_is_from": "Alexandria"}], "energy_above_that_mixture_meV_per_atom": 5}, "notes_on_the_results": {"notes": ["No lower state came from starting with parallel spins."]}, "run_times": {"relaxation_and_ground_state": ["The learned potential PET-MAD, first guess at the structure, which DFT may not use (12 atoms): 11 s on 4 vCPUs (AMD EPYC).", "r²SCAN single point, 5 runs (12 atoms): from 12 s (243 k-points, light settings) to 29 s (486 k-points) on 4 vCPUs (Intel Xeon), summing to 1.8 min.", "r²SCAN relaxation, 2 runs (12 atoms): 12 s (486 k-points, 4 steps) and 14 s (256 k-points, 5 steps) on 16 vCPUs.", "r²SCAN single point with band energies (12 atoms, 256 k-points, bands at 126 k-points): 15 s on 16 vCPUs (Intel Xeon).", "r²SCAN single point with density of states (12 atoms, 128 k-points, 1,024-point k-mesh for the density of states): 35 s on 4 vCPUs (Intel Xeon).", "r²SCAN+SOC single point with density of states (12 atoms, 128 k-points, 1,024-point k-mesh for the density of states): 65 s on 16 vCPUs (Intel Xeon).", "Together these used 39 vCPU-minutes."]}}